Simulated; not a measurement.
{"formula": "Si3N4", "crystal": "β-Si3N4", "space_group": "P6_3/m", "property": "how much a point defect lowers the lattice thermal conductivity", "of": {"defect": "Nb on Si's site", "site": "6h (0.1754, 0.406, 0.25)", "charge": 1, "unpaired_electrons": 0, "guest's_distance_from_that_site_in_r²SCAN_Å": 0.12, "masses_amu": {"Nb": 92.9, "Si": 28.1}, "1e20_per_cm3_as_percent_of_the_atoms": 0.1}, "series": ["Defects on Si's site in β-Si3N4, at a charge of +1, as scatterers of heat", "Nb on Si's site in β-Si3N4, at each charge, as a scatterer of heat", "Nb on Si's site in different crystals, at a charge of +1, as a scatterer of heat"], "method": {"programs": "VASP 6.6.1 for the forces, phono3py 4.13 for three-phonon scattering and the Boltzmann equation, FourPhonon 1.3 for four-phonon scattering, and our own scripts for the sum over the three lowest branches, isotope scattering (by Tamura's formula), relaxations, force constants and T-matrix", "steps": ["The defect's spin and starting structure were taken from a separate search of ours in VASP, among several structures. By that search's energies in r²SCAN, set against HSE06's band edges, this is its stable charge for Fermi levels from 0 to 2.74 eV above the valence-band top, in a gap of 5.77 eV.", "It was relaxed in r²SCAN in supercells of 84 and 210 sites, and from r²SCAN's structure in HSE06 and in PBEsol in 84, each at that method's own lattice constants, in a uniform background charge. Its distances and stretching constants are given for the large supercell in r²SCAN, and for the small one in the other two.", "In each of those, force constants were calculated for the guest and its first neighbours, and for any far-moved or spin-bearing atoms and their neighbours, by moves of ±0.02 Å, with symmetry used for equivalent atoms. In r²SCAN's small supercell that was done for the nearest 17 atoms, out to about the second neighbours, and every method takes the outer ones' part from there. HSE06 and PBEsol take the change from the small supercell to the large one from r²SCAN. Further out, to about 9 Å, the change in the force constants comes from the defect's strain and the pure crystal's third-order constants.", "Each phonon's rate of scattering is the T-matrix's, which holds to all orders for one defect in an endless crystal (after Mingo and others, 2010). It's averaged over the defect's orientations, multiplied by the concentration, and added to the phonon's other rates. A rate that is given for a frequency is a weighted mean over the phonons within about 12% of it, each scaled to it as the fourth power (or within about 20% and as the square, for the pure crystal's). So near a sharp resonance it can be far from the rate at that very frequency. Mass and bonds interfere, so their separate parts don't add up to the whole. A resonance here is a frequency at which one scattering channel's phase shift rises through an odd multiple of π/2, where that channel scatters as strongly as it can. It may be sharp or very broad, and is counted only if the shift goes on by at least 0.1π before it falls back. The shifts are found with the crystal's spectrum smoothed over about 0.2% of its highest frequency, so a resonance that needs a sharper feature of that spectrum, such as a flat band's edge, isn't counted. In 200 tests on coarser grids of frequencies and wavevectors, 96% gave the same result within 3%. In the others the lowest resonance moved by up to 60%, or was found on only one grid.", "The pure crystal was relaxed in each method, at 0 K and with no thermal expansion. HSE06's was relaxed in r²SCAN with the hybrid's change in the forces and stress added, as found in a supercell of 84 atoms.", "Its harmonic force constants come from moving each atom by ±0.02 Å, in r²SCAN in a supercell of 210 atoms. HSE06's and PBEsol's are those, plus the method's own difference from r²SCAN in 84 atoms. Each supercell has one k-point, away from Γ, and a cutoff of 420 eV. The dipoles' long-range part has VASP's Born charges in PBEsol, and the electronic permittivity in r²SCAN from our DFT code. It's multiplied by 1.01 in HSE06 and 0.93 in PBEsol, as fitted to their distant force constants.", "Its third- and fourth-order constants were fitted to the forces in small, randomly shaken supercells, in r²SCAN and in PBEsol. HSE06 has no fit of its own. It takes r²SCAN's, with the third order multiplied by 1.01, the ratio of the two methods' cubic forces in one shaken supercell.", "The conductivity is the lattice's alone, with three-phonon, four-phonon and natural isotope scattering, and is a mean over directions unless one is named. Relaxation times were summed over a mesh of 1,701 wavevectors, except in the three lowest branches, which our own script summed over 6,000 distinct ones that crowd towards Γ. There the three- and four-phonon rates are interpolated, with the three-phonon ones near Γ calculated on meshes two and four times as fine. For longer waves than were calculated, both are taken to fall as the square of the frequency. What the full solution of the Boltzmann equation adds to the relaxation times' result was taken from a mesh of 275 wavevectors, and the tunnelling between branches was added."], "known_error": "This method missed our pass mark against measurements at 300 K. For 11 impurities that give few free carriers, r²SCAN's added thermal resistivity is typically off by a factor of 1.6, either way, where the mark was 1.5. The worst three are off by 2.5 to 3, and the conductivity itself typically by 22%. Of 21 pairs of their samples that differ clearly, 15 are in the right order. A twelfth impurity gave no result. It's much worse for dopants that give free carriers. For five in Si, 3C-SiC and GaN, the measured added resistivity is typically four times r²SCAN's, and can be far more, probably because the carriers' own scattering is left out. So these values aren't those of a crystal with that many free carriers. The change in the force constants is cut off beyond the nearest atoms, in every method alike. Against r²SCAN's own forces for a frozen sound wave, on ten dopants, that put the bonds' part of the scattering off by about 10% in the middle of the acoustic band, and by a typical factor of 1.5 (2.7 at worst) at the lowest frequencies tested, either way. Against published calculations of 12 defects, r²SCAN's added resistivity is within 40% for nine. For three shallow dopants it's about two to four times smaller than theirs, which we haven't explained."}, "results": {"r²SCAN": {"mean_conductivity_at_300_K_without_free_carriers_W_per_m_K": {"pure": 208, "1e17 per cm³": 207, "1e18 per cm³": 200, "1e19 per cm³": 160, "1e20 per cm³": 80.5, "1e21 per cm³": 31.3}, "defects_per_cm3_that_lower_it_by": {"a tenth": 3e+18, "half": 5e+19}, "with_1e20_defects_per_cm3": {"fall_at_300_K_percent": 61, "added_thermal_resistivity_at_300_K_m_K_per_kW": 7.6, "conductivity_at_300_K_with_part_of_the_scattering_W_per_m_K": {"the change of mass alone": 105, "the change of the bonds alone": 119}, "other_conductivities_W_per_m_K": {"across c, at 300 K": {"pure": 143, "with_defects": 61.7}, "along c, at 300 K": {"pure": 337, "with_defects": 118}, "at 200 K": {"pure": 395, "with_defects": 115}, "at 400 K": {"pure": 137, "with_defects": 63.7}, "at 600 K": {"pure": 80.8, "with_defects": 46.1}, "with boundaries that limit free paths to 20 nm, at 300 K": {"pure": 25.1, "with_defects": 17.6}, "with boundaries that limit free paths to 100 nm, at 300 K": {"pure": 66.8, "with_defects": 31.5}, "with boundaries that limit free paths to 1000 nm, at 300 K": {"pure": 143, "with_defects": 48.2}}, "below_which_half_of_the_heat_is_carried_by_relaxation_times_at_300_K": {"frequency_THz": {"pure": 5.0}, "free_path_nm": {"pure": 260}}, "mean_scattering_rates_of_phonons_at_300_K_per_ns": {"2 THz": {"by_the_defects": 2.3, "by_their_mass_alone": 0.84, "by_their_bonds_alone": 0.82, "in_the_pure_crystal": 5.8}, "3 THz": {"by_the_defects": 41, "by_their_mass_alone": 7.3, "by_their_bonds_alone": 9.7, "in_the_pure_crystal": 13}, "4 THz": {"by_the_defects": 180, "by_their_mass_alone": 25, "by_their_bonds_alone": 15, "in_the_pure_crystal": 17}, "6 THz": {"by_the_defects": 180, "by_their_mass_alone": 160, "by_their_bonds_alone": 94, "in_the_pure_crystal": 37}, "8 THz": {"by_the_defects": 130, "by_their_mass_alone": 89, "by_their_bonds_alone": 100, "in_the_pure_crystal": 52}, "12 THz": {"by_the_defects": 110, "by_their_mass_alone": 60, "by_their_bonds_alone": 80, "in_the_pure_crystal": 86}}}, "lowest_resonance": {"frequency_THz": 4.5}, "the_guest's_neighbours": [{"to": "2 N", "distance_Å": 1.91, "stretching_constant_eV_per_Å2": 21.8}, {"to": "2 N", "distance_Å": 1.92, "stretching_constant_eV_per_Å2": 20.0}], "Si's_neighbours_in_the_pure_crystal": [{"to": "4 N", "distance_Å": 1.73, "stretching_constant_eV_per_Å2": 15.8}], "principal_stiffnesses_against_moving_that_atom_alone_eV_per_Å2": {"Nb": [32.5, 39.9, 48.2], "Si in the pure crystal": [33.6, 36.5, 38.8]}}, "HSE06": {"mean_conductivity_at_300_K_without_free_carriers_W_per_m_K": {"pure": 207, "1e17 per cm³": 206, "1e18 per cm³": 199, "1e19 per cm³": 159, "1e20 per cm³": 80.5, "1e21 per cm³": 31.2}, "defects_per_cm3_that_lower_it_by": {"a tenth": 3.1e+18, "half": 5e+19}, "with_1e20_defects_per_cm3": {"fall_at_300_K_percent": 61, "added_thermal_resistivity_at_300_K_m_K_per_kW": 7.6, "conductivity_at_300_K_with_part_of_the_scattering_W_per_m_K": {"the change of mass alone": 105, "the change of the bonds alone": 119}, "other_conductivities_W_per_m_K": {"across c, at 300 K": {"pure": 143, "with_defects": 61.6}, "along c, at 300 K": {"pure": 336, "with_defects": 118}, "at 200 K": {"pure": 391, "with_defects": 114}, "at 400 K": {"pure": 137, "with_defects": 64.0}, "at 600 K": {"pure": 81.0, "with_defects": 46.4}, "with boundaries that limit free paths to 20 nm, at 300 K": {"pure": 25.3, "with_defects": 17.8}, "with boundaries that limit free paths to 100 nm, at 300 K": {"pure": 67.2, "with_defects": 32.0}, "with boundaries that limit free paths to 1000 nm, at 300 K": {"pure": 143, "with_defects": 48.7}}, "below_which_half_of_the_heat_is_carried_by_relaxation_times_at_300_K": {"frequency_THz": {"pure": 5.0}, "free_path_nm": {"pure": 260}}, "mean_scattering_rates_of_phonons_at_300_K_per_ns": {"2 THz": {"by_the_defects": 2.4, "by_their_mass_alone": 0.83, "by_their_bonds_alone": 0.86, "in_the_pure_crystal": 6.0}, "3 THz": {"by_the_defects": 43, "by_their_mass_alone": 7.3, "by_their_bonds_alone": 10, "in_the_pure_crystal": 13}, "4 THz": {"by_the_defects": 180, "by_their_mass_alone": 25, "by_their_bonds_alone": 16, "in_the_pure_crystal": 17}, "6 THz": {"by_the_defects": 180, "by_their_mass_alone": 160, "by_their_bonds_alone": 95, "in_the_pure_crystal": 37}, "8 THz": {"by_the_defects": 130, "by_their_mass_alone": 89, "by_their_bonds_alone": 97, "in_the_pure_crystal": 53}, "12 THz": {"by_the_defects": 110, "by_their_mass_alone": 60, "by_their_bonds_alone": 77, "in_the_pure_crystal": 86}}}, "lowest_resonance": {"frequency_THz": 4.5}, "the_guest's_neighbours": [{"to": "2 N", "distance_Å": 1.9, "stretching_constant_eV_per_Å2": 22.2}, {"to": "2 N", "distance_Å": 1.91, "stretching_constant_eV_per_Å2": 20.5}], "Si's_neighbours_in_the_pure_crystal": [{"to": "4 N", "distance_Å": 1.73, "stretching_constant_eV_per_Å2": 16.1}], "principal_stiffnesses_against_moving_that_atom_alone_eV_per_Å2": {"Nb": [33.4, 41.1, 49.7], "Si in the pure crystal": [33.9, 37.0, 39.3]}}, "PBEsol": {"mean_conductivity_at_300_K_without_free_carriers_W_per_m_K": {"pure": 165, "1e17 per cm³": 164, "1e18 per cm³": 159, "1e19 per cm³": 130, "1e20 per cm³": 67.2, "1e21 per cm³": 26.0}, "defects_per_cm3_that_lower_it_by": {"a tenth": 3.6e+18, "half": 5.7e+19}, "with_1e20_defects_per_cm3": {"fall_at_300_K_percent": 59, "added_thermal_resistivity_at_300_K_m_K_per_kW": 8.8, "conductivity_at_300_K_with_part_of_the_scattering_W_per_m_K": {"the change of mass alone": 88.3, "the change of the bonds alone": 97.3}, "other_conductivities_W_per_m_K": {"across c, at 300 K": {"pure": 113, "with_defects": 51.1}, "along c, at 300 K": {"pure": 267, "with_defects": 99.4}, "at 200 K": {"pure": 306, "with_defects": 93.3}, "at 400 K": {"pure": 110, "with_defects": 53.6}, "at 600 K": {"pure": 65.5, "with_defects": 38.8}, "with boundaries that limit free paths to 20 nm, at 300 K": {"pure": 23.3, "with_defects": 16.5}, "with boundaries that limit free paths to 100 nm, at 300 K": {"pure": 59.0, "with_defects": 28.9}, "with boundaries that limit free paths to 1000 nm, at 300 K": {"pure": 118, "with_defects": 43.2}}, "below_which_half_of_the_heat_is_carried_by_relaxation_times_at_300_K": {"frequency_THz": {"pure": 4.9}, "free_path_nm": {"pure": 210}}, "mean_scattering_rates_of_phonons_at_300_K_per_ns": {"2 THz": {"by_the_defects": 3.3, "by_their_mass_alone": 1.0, "by_their_bonds_alone": 1.2, "in_the_pure_crystal": 7.8}, "3 THz": {"by_the_defects": 50, "by_their_mass_alone": 8.3, "by_their_bonds_alone": 11, "in_the_pure_crystal": 17}, "4 THz": {"by_the_defects": 230, "by_their_mass_alone": 29, "by_their_bonds_alone": 18, "in_the_pure_crystal": 21}, "6 THz": {"by_the_defects": 160, "by_their_mass_alone": 140, "by_their_bonds_alone": 100, "in_the_pure_crystal": 45}, "8 THz": {"by_the_defects": 120, "by_their_mass_alone": 76, "by_their_bonds_alone": 90, "in_the_pure_crystal": 66}, "12 THz": {"by_the_defects": 97, "by_their_mass_alone": 56, "by_their_bonds_alone": 63, "in_the_pure_crystal": 110}}}, "lowest_resonance": {"frequency_THz": 4.2}, "the_guest's_neighbours": [{"to": "2 N", "distance_Å": 1.91, "stretching_constant_eV_per_Å2": 21.4}, {"to": "1 N", "distance_Å": 1.91, "stretching_constant_eV_per_Å2": 20.2}, {"to": "1 N", "distance_Å": 1.93, "stretching_constant_eV_per_Å2": 18.7}], "Si's_neighbours_in_the_pure_crystal": [{"to": "4 N", "distance_Å": 1.74, "stretching_constant_eV_per_Å2": 15.6}], "principal_stiffnesses_against_moving_that_atom_alone_eV_per_Å2": {"Nb": [30.5, 38.9, 46.8], "Si in the pure crystal": [31.8, 35.1, 37.2]}}}, "agreement": "At 300 K, 1e20 of these defects per cm³ lower the mean conductivity by 61% in r²SCAN, 61% in HSE06 and 59% in PBEsol. So the methods agree closely on the added resistivity, whose largest value is 1.16 times the smallest. Beside that of the Si that it replaces, the guest's mean stiffness is 11% higher in r²SCAN, 13% higher in HSE06 and 12% higher in PBEsol. In every method the changes of mass and of the bonds scatter about equally. The lowest resonance is at 4.5 THz in r²SCAN, 4.5 THz in HSE06 and 4.2 THz in PBEsol.", "structure": {"host": {"cell_in_Å": {"r²SCAN": {"a": 7.605, "c": 2.906}, "HSE06": {"a": 7.598, "c": 2.902}, "PBEsol": {"a": 7.626, "c": 2.911}}, "sites_in_r²SCAN": [["Si", "6h", 0.1754, 0.406, 0.25], ["N", "2c", 0.3333, 0.6667, 0.25], ["N", "6h", 0.3303, 0.299, 0.25]], "starting_structure": "a measured one from the Crystallography Open Database"}, "the_guest's_place_in_r²SCAN_as_fractions_of_the_cell": [0.16, 0.408, 0.25], "nearby_atoms_in_r²SCAN_in_Å_from_the_guest_with_x_along_a_and_y_in_the_plane_of_a_and_b": [["Nb", 0.0, 0.0, 0.0], ["N", 0.37, 1.88, 0.0], ["N", -0.79, -0.56, 1.65], ["N", -0.79, -0.56, -1.65], ["N", 1.77, -0.76, 0.0], ["N", -2.37, 1.63, 0.0], ["Si", 0.12, -0.01, -3.0], ["Si", 0.12, -0.01, 3.0], ["Si", -1.08, 2.82, 0.0], ["Si", -2.19, -1.58, 1.51], ["Si", -2.19, -1.58, -1.51], ["Si", 2.0, 2.47, 0.0], ["N", -2.04, -2.46, 0.0], ["Si", 2.58, -1.18, 1.49], ["Si", 2.58, -1.18, -1.49], ["N", 0.33, 1.7, -2.9], ["N", 0.33, 1.7, 2.9]]}, "notes": {"on all the methods": ["These values are for this defect alone, spread at random, with no clusters or precipitates. The higher concentrations may be far more than the crystal can dissolve.", "A charged defect comes with free carriers or with other defects that balance its charge, and their own scattering is left out, as is any heat that carriers conduct. For a shallow dopant, the free carriers can scatter more than the dopant does.", "The charge's pull on the ions is included only within the supercell. In 16 tests in r²SCAN, carrying it on to 11 Å by Coulomb's law typically raised the added resistivity by about 10% (from −4 to +21%), so it's probably a little low here, unless other charges screen that pull. The rates at the lowest frequencies typically rose by half, and at most nearly threefold, while some others fell. In 56 more tests it moved the lowest resonance by over 10% in about a tenth, and at most by a factor of two.", "In r²SCAN the defect has less symmetry in the small supercell than in the large one. So where HSE06 and PBEsol split neighbours or stiffnesses that are alike in r²SCAN, that's probably their small supercell's doing.", "Spin–orbit coupling is left out.", "In r²SCAN, the added resistivity at 1e20 per cm³ changes by 1.3% without the finest mesh of wavevectors, by relaxation times, and by 0.86% if the second neighbours' own force constants come from the strain alone.", "Our conductivity of pure β-Si3N4 is about twice the measured one in r²SCAN and HSE06, and 1.5 times in PBEsol. Li and others (1999) found 69 W/(m K) across c and 180 along it, in single grains of a ceramic, and Tatsumi, Togo and Tanaka (arXiv:1612.08480), who quote that, calculated nearly the same. We haven't explained the gap, though fresh force constants in PBEsol gave our own value again within 5%. So our conductivities, and the shares by which defects lower them, may be much too high.", "The pure crystal's own force constants and scattering rates were calculated once beforehand, in 600 core-hours, which the runs below leave out.", "VASP prints its BRMIX warning once in a charged cell's first, rough run, since that starts from neutral atoms' density. That one is harmless."]}, "run_times": ["r²SCAN relaxation in VASP (84 atoms): 287 s on 16 vCPUs (AMD EPYC).", "r²SCAN force constants in VASP, 3 runs (84 atoms): 677 to 1,705 s each on 16 vCPUs (AMD EPYC).", "the change in the force constants, and the supercell's stability, 4 runs: 1 to 2 s each on 4 vCPUs (AMD EPYC, Intel Xeon).", "r²SCAN relaxation in VASP, 2 runs (210 atoms): 1,164 to 1,728 s each on 32 vCPUs (AMD EPYC, Intel Xeon).", "r²SCAN force constants in VASP, 4 runs (210 atoms): 1,077 to 2,891 s each on 32 vCPUs (AMD EPYC).", "the T-matrix, and the Boltzmann equation in phono3py, 3 runs: 127 to 185 s each on 16 vCPUs (AMD EPYC).", "the scattering's phase shifts, for any resonances, 3 runs: 71 to 73 s each on 16 vCPUs (Intel Xeon).", "HSE06 relaxation in VASP (84 atoms): 814 s on 16 vCPUs (AMD EPYC).", "HSE06 force constants in VASP, 3 runs (84 atoms): 1,115 to 2,417 s each on 16 vCPUs (AMD EPYC).", "PBEsol relaxation in VASP (84 atoms): 123 s on 16 vCPUs (Intel Xeon).", "PBEsol force constants in VASP (84 atoms): 903 s on 16 vCPUs (AMD EPYC)."]}